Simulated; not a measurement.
{"formula": "K2TeCl6", "space_group": "Fm-3m", "property": "refractive index and optical absorption", "method": {"name": "r²SCAN+rVV10 by independent particles, moved to HSE06's gap, without excitons, local fields, phonons or spin–orbit coupling", "program": "dft", "known_error": "In our tests on 54 crystals with direct gaps over 1.2 eV, it missed the refractive index measured below the gap by 3% on average, while Abbe numbers were about a quarter too high, and absorption near the edge was often only half the measured."}, "notes": ["The onsets share the error of HSE06's gap. In our tests on 150 semiconductors to which it gave 1 to 4 eV, HSE06 missed the measured gap by 0.3 eV on average, and was up to about 1 eV too narrow in ionic ones.", "The remaining notes are on the crystal's structure and ground state.", "A real form can lie above another if it is made at high pressure or temperature. DFT can also misrank two forms, as r²SCAN puts rutile above anatase, and hcp Co above bcc.", "The gap of a halide in r²SCAN+rVV10 is typically 25 to 35% too narrow, by our tests."], "caution": "Some of these results are doubtful; see the notes after them.", "values": {"refractive_index_at_long_wavelengths": 2.0, "electronic_permittivity": 4.01, "refractive_index_at_589_nm": 2.11, "abbe_number": 11, "onset_of_direct_absorption_at_1_per_μm_eV": 3.42, "onset_above_band_gap_eV": 0.31, "onset_of_direct_absorption_at_10_per_μm_eV": 3.5, "direct_absorption_at_589_nm_per_μm": 0, "efficiency_of_an_ideal_solar_cell_0.5_μm_thick_by_direct_absorption_percent": 1.4}, "structure": {"cell": {"a": 10.033}, "sites": [["K", "8c", 0.25, 0.25, 0.25], ["Te", "4a", 0, 0, 0], ["Cl", "24e", 0.2528, 0, 0]], "relaxed_in": "r²SCAN+rVV10", "starting_structure": "a calculated one from the Materials Project"}, "ground_state": {"method": "r²SCAN+rVV10", "program": "dft", "energy_above_hull_meV_per_atom": 15, "magnetic_order": "none"}, "notes_on_the_results": {"notes": ["Every transition is moved up by 0.53 eV, which makes the least direct gap 3.42 eV, as in HSE06. The band gap in HSE06 is 3.11 eV, and without phonons nothing is absorbed between the two.", "The transition across r²SCAN+rVV10's least direct gap, at L, is allowed: its Kane energy 2|p|²/m is 1.68 eV, as a mean over polarisations.", "Up to 10 eV, the mean ε₂, smoothed, has peaks of 4.0 at 3.8 eV, 5.3 at 4.3 eV, 5.5 at 5.9 eV and 5.4 at 9.8 eV.", "Sunlight (AM1.5G) offers 1.3 mA/cm² above the band gap of 3.11 eV, of which a film 500 nm thick on a mirror, with no reflection at its front, absorbs 0.6 by direct transitions. With only the radiative loss of a perfect absorber with that gap, a film's efficiency would be 1.4%. With so indirect a gap a real film also absorbs with a phonon's help, as silicon does, and could be far more efficient.", "Spin–orbit coupling, which is left out, narrows the least direct gap by 0.11 eV, and may move the onsets by as much.", "The remaining notes are on the crystal's structure and ground state.", "The crystal lies 15 meV per atom above another structure of this formula, one built by analogy with a form of K₂TeBr₆, in space group P2_1/c."]}, "run_times": {"this_property": ["HSE06 single point (9 atoms, 4×4×4 k-mesh): 8 s on 16 vCPUs (AMD EPYC).", "r²SCAN+rVV10 single point with independent-particle optics, 2 runs (9 atoms, 4×4×4 k-mesh): 13 s (1 k-point for the optics, 20 empty bands) and 39 s (46 empty bands) on 4 vCPUs (AMD EPYC).", "Together these used 5.6 vCPU-minutes."]}}